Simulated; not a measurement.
{"formula": "BaCu2F8", "space_group": "C2", "property": "spin–orbit splittings at the band edges", "method": {"name": "r²SCAN with spin–orbit coupling", "program": "dft", "known_error": "In our tests on 11 semiconductors with no atom heavier than tellurium, r²SCAN's split-off energies were typically 5% under the measured ones (in Carrier and Wei, arXiv:cond-mat/0403409), while its gaps are usually too narrow, and its spin splittings have had only one test against measurement (Sakano et al., arXiv:1205.3005)."}, "notes": ["The bands, and so the gap, were made self-consistent with spin–orbit coupling, with no atom moved.", "Coordinates of k are in the reciprocal axes of the conventional cell.", "The remaining notes are on the crystal's structure and ground state.", "In our tests on oxides and fluorides of Cu or Ag that is beyond divalent, the gap in r²SCAN was typically 45 to 65% narrower than HSE06's, which may itself be too wide."], "values": {"r²SCAN_gap_without_the_coupling_eV": 1.26, "r²SCAN_gap_with_the_coupling_eV": 1.25, "valence_top_at": "near k = (1.02, 0.1, −0.04)", "conduction_bottom_at": "near k = (0.25, 0, −0.46)", "valence_spin_splitting_meV": 4, "valence_spin_splitting_coefficient_α_eV_Å": "under 0.05", "conduction_spin_splitting_meV": 5}, "structure": {"cell": {"a": 12.422, "b": 5.166, "c": 5.544, "beta": 112.14}, "sites": [["Ba", "2a", 0, 0, 0], ["Cu", "4c", 0.2479, 0.0694, 0.7447], ["F", "4c", 0.1072, 0.1801, 0.6924], ["F", "4c", 0.1096, 0.4564, 0.1944], ["F", "4c", 0.1922, 0.9054, 0.4419], ["F", "4c", 0.1947, 0.7482, 0.9613]], "relaxed_in": "r²SCAN", "starting_structure": "a calculated one from the Alexandria database"}, "ground_state": {"method": "r²SCAN", "program": "dft", "energy_above_hull_meV_per_atom": 64, "magnetic_order": "none"}, "notes_on_the_results": {"notes": ["Without the coupling, neither edge is a threefold level that lies clear of the other bands, so no split-off energy is given.", "Spins at the valence edge: the band's two branches lie 4.4 meV apart. The edge lies 0.135 Å⁻¹ from the zone-boundary point k = (1, 0, 0), where time reversal makes them meet, and 1.6 meV higher than the band there. Near that point they have no splitting that is linear in k, or one with a coefficient under 0.05 eV Å.", "Spins at the conduction edge: the band's two branches lie 5.3 meV apart. The edge lies 0.163 Å⁻¹ from the zone-boundary point k = (0, 0, 0.5), where time reversal makes them meet, and 18 meV lower than the band there. That is more than the splitting, so the edge has been moved by something else, and no linear coefficient describes it."]}, "run_times": {"this_property": ["r²SCAN+SOC single point with band energies (11 atoms, 60 k-points, with a search for the band edges over many further k-points): 33 s on 16 vCPUs (AMD EPYC)."]}}